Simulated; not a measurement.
{"formula": "Lu3Al2", "space_group": "P4_2/mnm", "property": "electric field gradients and quadrupole couplings", "method": {"name": "r²SCAN", "program": "dft", "known_error": "In our tests on 74 crystals, none a known magnet or with a U, 83 quadrupole couplings lay typically 10% from the measured ones, but small ones can be far off, and in four salts with nearly degenerate d orbitals Fe's Mössbauer splittings were mostly 1.6 to 3 times too large."}, "notes": ["The gradients are for atoms at rest. Vzz is the tensor's principal value of largest size. A coupling is the size of eQVzz/h, for the isotope's tabulated quadrupole moment Q (Stone, IAEA, INDC(NDS)-0833, 2021). A site's number counts its element's sites in the structure's order.", "Spin–orbit coupling is left out, which can move the gradients at and beside Lu. In our tests it moved some heavy elements' by next to nothing, and Bi's in Bi₂Se₃ by over half.", "The gradients are those of the magnetic state, whose order, uneven filling of the orbitals or slight distortion can give a site a gradient or an asymmetry that the structure's symmetry forbids. Where it makes a site's atoms differ, the largest is given. An NQR line leaves out the hyperfine field of that order, which would split it."], "caution": "The crystal's structure or ground state is in some doubt; see the notes after the results.", "structure": {"cell": {"a": 7.994, "c": 7.406}, "sites": [["Lu", "4d", 0, 0.5, 0.25], ["Lu", "4f", 0.1517, 0.1517, 0], ["Lu", "4g", 0.2984, 0.7016, 0], ["Al", "8j", 0.3804, 0.3804, 0.1998]], "relaxed_in": "r²SCAN", "starting_structure": "a calculated one from the Materials Project"}, "values": {"sites": {"Lu1": {"Vzz_1e21_V_per_m2": 5.22, "asymmetry": 0.04, "isotope": "175Lu", "quadrupole_coupling_size_MHz": 440, "highest_NQR_line_MHz": 94.3}, "Lu2": {"Vzz_1e21_V_per_m2": -11.9, "asymmetry": 0.26, "isotope": "175Lu", "quadrupole_coupling_size_MHz": 1005, "highest_NQR_line_MHz": 214}, "Lu3": {"Vzz_1e21_V_per_m2": 15.6, "asymmetry": 0.33, "isotope": "175Lu", "quadrupole_coupling_size_MHz": 1319, "highest_NQR_line_MHz": 280}, "Al": {"Vzz_1e21_V_per_m2": 1.35, "asymmetry": 0.47, "Vzz_axis": "along c (towards a neighbouring Al)", "isotope": "27Al", "quadrupole_coupling_size_MHz": 4.77, "highest_NQR_line_MHz": 1.38}}}, "ground_state": {"method": "r²SCAN", "program": "dft", "energy_above_hull_meV_per_atom": 8, "magnetic_order": "antiferromagnetic"}, "notes_on_the_results": {"notes": ["By Löwdin's projections, Al's p orbital along the axis of Vzz holds 0.76 electrons, and the two across it 0.86 each on average. These counts move charge from anions to cations, so they compare only between sites with like neighbours, and to about 0.03 electron. In our tests an imbalance of under 0.2 electron followed the gradient poorly.", "At Lu1, Lu2 and Lu3, a coarser mesh of k-points may change the gradient by up to a quarter, or by 0.04 × 10²¹ V/m² where it is small.", "The remaining notes are on the crystal's structure and ground state.", "Learned potentials relaxed some other structures of this formula and put them higher, and DFT didn't calculate them, so one may still be lower.", "Only some starts reach its moments, and DFT often gives such a metal moments that the real one lacks, so this one's may not be real."]}, "run_times": {"this_property": ["r²SCAN single point with electric field gradients, 2 runs (20 atoms, spin-polarised): 8.3 min (200 k-points) and 16 min (384 k-points) on 16 vCPUs (AMD EPYC).", "r²SCAN single point (20 atoms, 200 k-points, spin-polarised): 10 min on 16 vCPUs (AMD EPYC).", "Together these used 9.2 vCPU-hours."]}}